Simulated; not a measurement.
{"formula": "Ca11Al14O32", "space_group": "C2", "property": "point defect", "of": {"defect": "interstitial Al"}, "method": {"name": "r²SCAN supercell at one k-point, searched from several starting structures in PBEsol, corrected for its size, and set against HSE06's band edges", "program": "VASP 6.6.1, with our DFT code for the band edges and the permittivity, and pydefect 0.10.1 for the correction", "known_error": "This sort of defect wasn't checked systematically, but donors' levels deeper than 0.1 eV were 0.4 eV from measured ones on average, and anion vacancies' 0.6 eV; formation energies were 0.5 eV off for Schottky and Frenkel pairs, nearly all in halides, and a like calculation of neutral oxygen vacancies was 0.8 eV off."}, "notes": ["Charges from +3 to +1 were calculated, in a supercell of 57 atoms whose images lie 10.4 Å apart. There, at one mean-value k-point, away from Γ, VASP relaxed eight defect structures with PBEsol, and then, with r²SCAN, the best at each charge that the defect held. A relaxation stops, often at its first step in the second functional, once it is predicted to gain under 4 meV more in the first or 8 meV in the second, and that gain is counted. One that runs out of steps may have up to 50 meV left. The size correction (after Kumagai and Oba) uses a static permittivity of 5.8 to 6.3 by axis.", "The remaining notes are on the crystal's structure and ground state.", "The gap in r²SCAN is typically 20 to 30% too narrow, by our tests."], "caution": "Some of these results are doubtful; see the notes after them.", "structure": {"cell": {"a": 16.972, "b": 11.986, "c": 11.945, "beta": 134.74}, "sites": [["Ca", "2a", 0, 0, 0], ["Ca", "2a", 0, 0.4742, 0], ["Ca", "2b", 0, 0.7275, 0.5], ["Ca", "4c", 0.1124, 0.8637, 0.8609], ["Ca", "4c", 0.1338, 0.3558, 0.3882], ["Ca", "4c", 0.2477, 0.1111, 0.6321], ["Ca", "4c", 0.2499, 0.6098, 0.8871], ["Al", "2a", 0, 0.7359, 0], ["Al", "2b", 0, 0.9886, 0.5], ["Al", "4c", 0.017, 0.5936, 0.2498], ["Al", "4c", 0.0176, 0.1269, 0.2868], ["Al", "4c", 0.1255, 0.3592, 0.8735], ["Al", "4c", 0.2263, 0.8772, 0.2124], ["Al", "4c", 0.2325, 0.8434, 0.7496], ["Al", "4c", 0.2492, 0.6098, 0.6251], ["O", "4c", 0.0325, 0.2602, 0.7382], ["O", "4c", 0.0434, 0.4652, 0.8492], ["O", "4c", 0.0556, 0.6449, 0.1548], ["O", "4c", 0.0622, 0.0582, 0.4525], ["O", "4c", 0.0644, 0.6787, 0.748], ["O", "4c", 0.0683, 0.0458, 0.8844], ["O", "4c", 0.0948, 0.8274, 0.034], ["O", "4c", 0.1008, 0.8968, 0.6555], ["O", "4c", 0.1475, 0.5534, 0.436], ["O", "4c", 0.1497, 0.1633, 0.3613], ["O", "4c", 0.1805, 0.4235, 0.2456], ["O", "4c", 0.1918, 0.0145, 0.2232], ["O", "4c", 0.1926, 0.7106, 0.6571], ["O", "4c", 0.2148, 0.4128, 0.8607], ["O", "4c", 0.2174, 0.3052, 0.0659], ["O", "4c", 0.2189, 0.2957, 0.6302]], "relaxed_in": "r²SCAN", "starting_structure": "a calculated one from the Materials Project"}, "values": {"host_band_gap_eV": 4.9, "stable_charges": [3, 1], "further_charges_may_be_stable": true, "transition_levels": [{"charges": "+3/+1", "above_valence_band_eV": 3.33, "below_conduction_band_eV": 1.56}], "formation_energy_with_fermi_level_at_valence_band_top_eV": {"+3": -9.62, "+2": -6.28, "+1": -2.95}, "formation_energy_with_fermi_level_in_mid_gap_eV": -2.28, "growth_for_these_energies": {"favours_the_defect": "most", "chemical_potentials_from_elements_at_0_K_eV": {"Al": -0.07}, "in_equilibrium_with": ["the phases into which the crystal would decompose, in its place", "solid CaAl₂O₄ from the Materials Project", "solid CaAl₂ from the Materials Project"]}, "opposite_growth": {"chemical_potentials_from_elements_at_0_K_eV": {"Al": -6.75}, "in_equilibrium_with": ["the phases into which the crystal would decompose, in its place", "O₂ gas at 1000 K and 1 bar", "solid Ca₅Al₆O₁₄ from the Materials Project"], "adds_to_formation_energy_eV": 6.67}, "capture_of_a_carrier": {"charge_before": 1, "captures": "hole", "zero_phonon_line_eV": 3.33, "relaxation_energy_eV": 1.82, "mean_phonon_energy_meV": 42, "huang_rhys_factor": 43.5, "classical_barrier_to_nonradiative_capture_eV": 0.31, "emission_peak_if_radiative_eV": 1.5, "emission_width_at_300_K_eV": 0.8}}, "ground_state": {"method": "r²SCAN", "program": "our DFT code", "energy_above_hull_meV_per_atom": 14, "magnetic_order": "none"}, "notes_on_the_results": {"notes": ["Aligned by the mean electrostatic potential, HSE06's valence-band top lies 0.75 eV below r²SCAN's, and its conduction-band bottom 0.33 eV above r²SCAN's, whose gap is 3.82 eV with the supercell's settings. Unless it is said below, a deep level stays put while those edges move, so its depth changes by that edge's shift.", "The level (+3/+1) takes more than one electron at once, but there the charge +2 lies 0.01 eV higher, so near that a negative U isn't shown. It isn't known whether the defect can turn negative.", "At a charge of +3, it has 5 O at 1.89 to 2.09 Å, and 2 O atoms have moved 1.0 to 1.2 Å towards it. At a charge of +1, it has 2 O at 1.85 to 1.99 Å.", "These energies put the crystal 14 meV per atom above its competing phases of other formulas, which is within the functional's error, so it is taken as level with them, which narrows the chemical potentials' range or fixes them. From its element at 0 K, whatever else that would form, it costs 0.07 eV less.", "At a charge of +1 the defect can capture a hole from the valence-band top, which frees 3.33 eV. The atoms then move, by 6.7 amu^½ Å in mass-weighted distance, and give 1.82 eV to phonons, so the emission peaks at 1.50 eV. Of that relaxation, 0.47 eV is the correction for the cell's size, mostly for the ions' polarisation beyond it. The motion and its forces are only those within the cell. By the forces that set off that motion, the phonons' mean energy is 42 meV, and so the Huang–Rhys factor is 43. That makes the band 0.65 eV wide at half its height in the cold, and 0.80 eV at 300 K. The two states' parabolas cross 0.31 eV up, which is the classical barrier to capture without light. Any error in HSE06's gap passes into these energies. This capture is at the level (+2/+1), 3.33 eV above the valence-band top and 1.57 eV below the conduction-band bottom. That isn't among the levels above, since the state at a charge of +2 misses being stable by 0.01 eV where it comes nearest. In that state, with one unpaired electron and 41% of the atoms' spin on one Al, it has 4 O at 1.81 to 2.06 Å. Stiff modes rule the phonons' mean energy, so the Huang–Rhys factor is a lower bound. The hole is taken from its band's edge, though by this method it first traps itself in this crystal, by 1.25 eV, which would lower the zero-phonon line by as much. In our tests in GaN, this method's emission peaks were 0.15 to 0.9 eV too low.", "These further numbers aren't settled. With a calculated band mass of 0.54 free-electron masses, a hydrogen-like model would bind the electron at a charge of 0 by roughly 0.2 eV.", "No charge more negative than +1 was calculated. The defect may rearrange again to take more carriers, so which of those are stable isn't known.", "These numbers aren't settled, and are only for information. With the Fermi level at the valence-band top, the formation energy came out at 1.75 eV or less at a charge of 0. A bound isn't a run's energy, but that of the next charge with a weakly bound carrier added.", "O₂ is taken as no richer than at 1000 K and 1 bar, and all else is at 0 K. With the Fermi level less than 3.21 eV above the valence-band top its energy is below zero, so it would form until it had pushed the Fermi level back.", "The size correction reaches 3.6 eV, so the energy at a charge of +3 and +2 is less sure. Each charge's spin was chosen in PBEsol, at a k-point that splits degenerate levels, so a higher one may be the true one. Only its likeliest places were calculated, so a lower one may have been missed. Only the nearest neighbours are listed, so longer bonds may be left out. HSE06 often makes so wide a gap too narrow, by a few tenths of an eV or, in the widest, by over 2 eV, so levels may lie further from one edge or both than is given, and one just inside the true gap may be missed. The edges' error also passes into the formation energies of charged states, and of those with a shallow or localised carrier."]}, "run_times": {"this_property": ["Our DFT code, r²SCAN single point (57 atoms, 16 k-points): 16 s on 16 vCPUs (AMD EPYC).", "Our DFT code, HSE06 single point (57 atoms, 2×2×2 k-mesh): 3.5 min on 32 vCPUs (AMD EPYC).", "Our DFT code, r²SCAN single point with band energies (57 atoms, 3×3×3 k-mesh, bands at 4 k-points): 28 s on 16 vCPUs (AMD EPYC).", "Our DFT code, r²SCAN DFPT Γ-point phonons, permittivity and Born charges with their ground state (57 atoms, 16 k-points, further k-points of its own for the field's response): 6.4 min on 16 vCPUs (AMD EPYC).", "pydefect, finite-size charge corrections, 13 runs: 1 to 2 s each on 4 vCPUs (AMD EPYC), summing to 25 s.", "Its runs, timed or not, include those on the perfect crystal, and any on an element, but not those behind its hull of competing phases."]}}